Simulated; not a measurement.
{"formula": "Sc3GeN", "space_group": "Pm-3m", "property": "Bader charges", "method": {"name": "r²SCAN, with Bader's analysis of the density", "program": "our DFT code", "known_error": "In our tests on over 100 crystals, our DFT code's and VASP's mean charges of an element differed by 0.01 e in the median, and by about 0.3 e at most, in perchlorates, where our DFT code's match a calculation with all the electrons."}, "notes": ["A Bader charge is not an oxidation state: in a salt it's usually smaller, and in an alloy it also counts how the atoms share the space.", "Our own script averages the atoms' charges, and gives any maximum of the density on a bond between two like atoms of a non-metal or metalloid to those atoms.", "Electrons between the atoms, as in an electride, count as an atom's unless the density has a maximum there."], "values": {"mean_charges_e": {"Sc": 1.47, "Ge": -2.33, "N": -2.08}, "mean_basin_volumes_Å3": {"Sc": 11.5, "Ge": 33.9, "N": 13.9}}, "structure": {"cell": {"a": 4.348}, "sites": [["Sc", "3c", 0, 0.5, 0.5], ["Ge", "1a", 0, 0, 0], ["N", "1b", 0.5, 0.5, 0.5]], "relaxed_in": "r²SCAN", "starting_structure": "a calculated one from the Alexandria database"}, "ground_state": {"method": "r²SCAN", "program": "our DFT code", "energy_above_hull_meV_per_atom": 85, "magnetic_order": "none"}, "run_times": {"this_property": ["Our DFT code, r²SCAN single point with Bader charges (5 atoms, 1,024 k-points): 5 s on 4 vCPUs (AMD EPYC)."]}}